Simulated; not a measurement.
{"material": "amorphous SiO₂/largely crystalline HfO₂ with an oxide layer of 75% Mo and 25% Ta", "family": "dipole layers between amorphous silica and largely crystalline hafnia", "design": {"dopant": "Ta", "codopant": "Mo", "share": 75}, "added_cations_1e14_per_cm2": {"Mo": 5.44, "Ta": 1.81}, "method": "Learned potentials made this structure. NEP89 quenched the two films, and PET-MAD relaxed them, and then, with every mass set to 25 u, melted the middle of the stack at 5000 K, held it at 3200 K for 4.5 ps, cooled it to 1400 K in 9 ps and then to 100 K, and relaxed it. r²SCAN at 500 eV (PAW, Γ point, dipole correction) then relaxed it for up to 12 steps, towards 0.12 eV/Å. Atoms tagged 0 stayed where the potentials put them, and those tagged 2 moved as one body. The undoped stacks' and crystalline oxides' values were calculated beforehand in the DFT code, with the same PAW files. A threshold shift is the vacuum step of a blank, which is the same stack with a layer of HfO₂, less this stack's.", "check_against_measurements": "This method missed its check: for six elements, differences between mean shifts were 0.32 V off, where 0.25 was allowed and predicting no change gives 0.44. That supports a large change's direction, and not its size. The other quantities are unchecked. No measured shift was compared for Mo.", "limits": "There is no silicon channel, gate metal or fixed charge, and the layer was put at the interface by hand. The potentials have no explicit long-range electrostatics. PET-MAD's energies favour large dipoles more than r²SCAN's do, so it probably exaggerates differences between layers. The slab's free faces can set its gap. The melt's height is fixed by an assumed volume for each oxide, which the added thickness mostly repeats.", "note": "This is one small glass. Its step scatters from glass to glass by 0.6 to 1.2 V, depending on the layer, so only the mean of many is a prediction. A state's shares are as the DFT code divides it among the atoms, and another division would give other shares.", "zero_of_the_shifts": "The blank only adds HfO₂ to HfO₂, which should shift nothing, yet its vacuum step lies 0.26 ± 0.05 V from that of the stack with no layer, for an unknown cause. So the zero of these shifts is unsure by about that much, and those from the blank were mostly more negative than the measured ones.", "threshold_shift_of_all_cells_V": {"mean": -0.42, "standard_error": 0.08, "cells": 127, "mean_from_the_stack_with_no_layer": -0.156}, "r2SCAN": {"vacuum_step_hafnia_less_silica_eV": -0.835, "slab_gap_eV": 2.952, "highest_filled_state_shares": {"O": 0.95, "Si": 0.0, "Hf": 0.05, "Mo": 0.0, "Ta": 0.0}, "lowest_empty_state_shares": {"O": 0.4, "Si": 0.02, "Hf": 0.0, "Mo": 0.57, "Ta": 0.01}, "threshold_shift_V": -0.627, "largest_force_left_eV_per_angstrom": 0.08, "dopants": {"Mo": {"effective_coordination_number": 3.69, "oxygen_bond_angstrom": 1.761, "share_of_its_oxygens_on_Si": 0.33, "share_of_its_oxygens_on_Hf": 0.25}, "Ta": {"effective_coordination_number": 5.47, "oxygen_bond_angstrom": 1.955, "share_of_its_oxygens_on_Si": 0.09, "share_of_its_oxygens_on_Hf": 0.64}}, "Si_O_Si_bridges": 43, "oxygens_on_one_Si": 10, "O_O_bonds": 0}, "structure_from_the_learned_potentials": {"cell_angstrom": [10.5, 10.5, 31.0], "elements": "O Si O O O O O O O O O O O Si Si Si O O Si Si O O O O Si Si O Si Si O Si O Si O O O O Si O Si Si O O O Si O O O O O Si O O O O O O O Si O Si O Si O O Si Si Si Si O O O Hf O O Hf Hf O O O O O O O O O O O O Hf O O O Hf O Hf O O O O O O Hf O Hf O O Hf Hf Hf O O Hf O O O Hf Hf O O O O Hf O Hf Hf O Hf O Hf O Hf O O Hf Hf O O O Hf O O O Hf Mo Mo O Mo Ta O O O O O O O O O O Mo O O O O Mo O Mo O O O O Ta O O O", "tags": "0110011100010000110011011111000110010011100000101001011000011110001100111112112222211121222111121121222111221121222211221121212211222112221112121111111111111111111111111111111", "positions_angstrom": [[9.02, 7.674, 6.341], [8.272, 9.658, 12.35], [3.074, 6.587, 11.198], [6.569, 7.898, 8.951], [5.704, 0.952, 7.993], [3.155, 9.244, 13.05], [4.706, 8.557, 11.087], [2.231, 1.835, 10.005], [7.184, 9.766, 6.403], [5.627, 4.313, 5.775], [6.888, 3.154, 7.66], [1.033, 3.496, 11.943], [9.786, 10.264, 6.3], [10.114, 6.482, 6.679], [3.222, 9.884, 6.621], [6.782, 3.162, 6.031], [10.149, 2.692, 14.173], [2.022, 8.1, 15.24], [4.653, 4.762, 7.041], [9.652, 3.538, 6.315], [5.612, 6.093, 10.622], [0.787, 7.768, 10.708], [3.261, 10.345, 8.173], [5.629, 2.521, 10.135], [4.591, 6.989, 11.475], [1.869, 6.708, 10.136], [2.428, 9.857, 10.492], [9.931, 7.414, 11.514], [9.175, 4.836, 8.937], [6.327, 1.685, 5.541], [5.993, 0.391, 6.469], [7.657, 9.681, 10.84], [3.657, 9.708, 11.564], [0.166, 2.249, 6.174], [3.303, 5.57, 6.616], [10.23, 5.939, 12.16], [5.41, 5.811, 8.007], [2.508, 6.942, 7.033], [4.539, 0.552, 11.562], [4.995, 2.105, 11.621], [7.897, 8.59, 9.648], [2.224, 7.022, 8.626], [3.272, 8.268, 6.541], [9.987, 6.098, 8.271], [8.67, 9.215, 6.831], [1.891, 0.118, 6.0], [8.724, 7.42, 10.425], [4.352, 3.371, 7.877], [5.883, 2.258, 12.994], [10.084, 5.055, 5.869], [0.534, 0.724, 6.703], [9.515, 4.166, 10.369], [1.067, 7.062, 6.322], [1.568, 1.17, 12.514], [7.602, 6.54, 13.172], [8.748, 9.251, 8.453], [8.274, 3.358, 5.46], [9.363, 3.619, 7.899], [5.638, 2.512, 8.466], [3.614, 2.946, 11.879], [5.833, 2.518, 14.644], [4.973, 6.796, 13.042], [0.251, 4.692, 11.239], [4.597, 10.316, 5.901], [0.81, 0.624, 8.333], [6.348, 6.304, 9.206], [2.137, 2.377, 11.539], [3.27, 8.974, 14.65], [2.168, 0.381, 9.223], [7.698, 5.417, 9.201], [7.064, 9.202, 13.38], [1.285, 5.216, 10.118], [0.199, 7.632, 20.132], [7.299, 8.846, 21.834], [9.663, 2.828, 16.848], [1.988, 0.781, 25.108], [2.029, 10.387, 21.398], [1.984, 6.541, 19.983], [3.737, 7.18, 25.539], [3.737, 9.987, 25.48], [7.236, 9.989, 25.488], [7.239, 1.93, 25.538], [3.738, 4.737, 25.485], [7.2, 0.904, 21.634], [5.497, 3.232, 20.126], [6.524, 7.011, 18.299], [8.977, 4.784, 23.532], [8.202, 5.101, 17.155], [8.986, 7.505, 23.724], [8.986, 0.783, 25.11], [5.486, 10.032, 23.526], [5.581, 9.432, 17.249], [2.027, 9.004, 19.923], [5.563, 10.183, 21.346], [9.085, 1.151, 19.887], [1.988, 6.032, 25.112], [2.054, 2.443, 16.386], [5.887, 1.223, 15.695], [8.976, 10.032, 23.526], [9.051, 6.438, 19.84], [7.235, 4.74, 25.493], [5.486, 4.784, 23.531], [5.488, 0.782, 25.112], [5.402, 8.556, 20.097], [5.484, 4.715, 21.466], [3.933, 0.875, 21.18], [3.737, 1.928, 25.538], [0.238, 3.368, 24.012], [0.173, 2.368, 20.344], [3.362, 4.172, 16.426], [1.985, 4.779, 23.53], [7.306, 3.616, 21.889], [3.739, 8.617, 24.009], [1.988, 2.253, 23.72], [5.488, 7.505, 23.727], [1.985, 10.028, 23.525], [1.954, 5.049, 21.395], [8.954, 5.051, 21.362], [0.235, 9.987, 25.478], [0.238, 7.18, 25.538], [1.783, 3.741, 19.916], [7.052, 2.543, 17.953], [0.238, 8.617, 24.008], [3.8, 3.684, 18.192], [7.237, 3.373, 24.015], [9.007, 10.257, 21.401], [7.239, 7.181, 25.54], [3.738, 3.368, 24.012], [0.241, 0.934, 21.799], [7.362, 2.307, 20.119], [0.239, 1.928, 25.537], [8.986, 6.034, 25.115], [5.49, 2.255, 23.726], [7.02, 6.063, 21.246], [7.383, 7.646, 20.02], [5.488, 6.033, 25.116], [8.988, 2.256, 23.724], [0.236, 4.738, 25.483], [4.598, 5.772, 16.393], [3.504, 2.529, 19.8], [3.619, 3.67, 21.828], [1.987, 7.502, 23.722], [8.994, 3.651, 19.924], [7.237, 8.622, 24.012], [8.102, 3.477, 16.722], [6.389, 0.489, 17.416], [3.199, 10.43, 15.384], [0.904, 7.022, 16.304], [3.54, 7.78, 20.11], [0.236, 8.894, 21.812], [0.206, 3.67, 21.915], [8.99, 8.928, 19.859], [6.242, 0.592, 19.33], [9.519, 8.608, 12.533], [0.498, 7.546, 17.936], [7.218, 3.313, 15.039], [8.866, 0.611, 12.722], [4.656, 8.288, 15.116], [1.704, 5.412, 16.324], [6.477, 7.516, 13.933], [9.969, 6.872, 15.457], [3.659, 8.882, 21.865], [7.983, 0.072, 17.149], [3.801, 1.047, 18.107], [2.525, 0.803, 16.868], [1.821, 1.275, 19.881], [10.479, 1.17, 13.559], [4.482, 3.297, 15.025], [6.868, 7.24, 15.617], [3.787, 7.643, 18.212], [1.233, 10.453, 17.523], [5.256, 7.38, 17.007], [4.07, 6.159, 21.109], [0.292, 0.159, 14.871], [0.208, 6.168, 21.645]]}, "structure_after_r2SCAN": {"cell_angstrom": [10.5, 10.5, 31.0], "elements": "O Si O O O O O O O O O O O Si Si Si O O Si Si O O O O Si Si O Si Si O Si O Si O O O O Si O Si Si O O O Si O O O O O Si O O O O O O O Si O Si O Si O O Si Si Si Si O O O Hf O O Hf Hf O O O O O O O O O O O O Hf O O O Hf O Hf O O O O O O Hf O Hf O O Hf Hf Hf O O Hf O O O Hf Hf O O O O Hf O Hf Hf O Hf O Hf O Hf O O Hf Hf O O O Hf O O O Hf Mo Mo O Mo Ta O O O O O O O O O O Mo O O O O Mo O Mo O O O O Ta O O O", "tags": "0110011100010000110011011111000110010011100000101001011000011110001100111112112222211121222111121121222111221121222211221121212211222112221112121111111111111111111111111111111", "positions_angstrom": [[9.02, 7.674, 6.341], [8.326, 9.772, 12.263], [3.101, 6.702, 11.213], [6.569, 7.898, 8.951], [5.704, 0.952, 7.993], [3.193, 9.337, 12.931], [4.782, 8.629, 11.014], [2.235, 1.843, 9.991], [7.184, 9.766, 6.403], [5.627, 4.313, 5.775], [6.888, 3.154, 7.66], [1.01, 3.487, 11.942], [9.786, 10.264, 6.3], [10.114, 6.482, 6.679], [3.222, 9.884, 6.621], [6.782, 3.162, 6.031], [10.174, 2.675, 14.228], [2.17, 8.414, 15.188], [4.653, 4.762, 7.041], [9.652, 3.538, 6.315], [5.609, 6.12, 10.623], [0.781, 7.787, 10.667], [3.261, 10.345, 8.173], [5.661, 2.592, 10.102], [4.631, 7.076, 11.468], [1.896, 6.741, 10.15], [2.452, 9.867, 10.47], [9.933, 7.454, 11.498], [9.175, 4.836, 8.937], [6.327, 1.685, 5.541], [5.993, 0.391, 6.469], [7.658, 9.724, 10.783], [3.734, 9.785, 11.478], [0.166, 2.249, 6.174], [3.303, 5.57, 6.616], [10.254, 5.984, 12.156], [5.41, 5.811, 8.007], [2.508, 6.942, 7.033], [4.588, 0.645, 11.5], [5.02, 2.207, 11.574], [7.892, 8.592, 9.64], [2.224, 7.022, 8.626], [3.272, 8.268, 6.541], [9.987, 6.098, 8.271], [8.67, 9.215, 6.831], [1.891, 0.118, 6.0], [8.717, 7.427, 10.422], [4.352, 3.371, 7.877], [5.964, 2.451, 12.87], [10.084, 5.055, 5.869], [0.534, 0.724, 6.703], [9.548, 4.202, 10.367], [1.067, 7.062, 6.322], [1.653, 1.204, 12.516], [7.684, 6.744, 13.089], [8.748, 9.251, 8.453], [8.274, 3.358, 5.46], [9.363, 3.619, 7.899], [5.638, 2.512, 8.466], [3.621, 3.02, 11.825], [5.961, 2.889, 14.471], [5.027, 6.946, 13.032], [0.273, 4.726, 11.252], [4.597, 10.316, 5.901], [0.81, 0.624, 8.333], [6.348, 6.304, 9.206], [2.157, 2.408, 11.52], [3.374, 9.272, 14.526], [2.168, 0.381, 9.223], [7.698, 5.417, 9.201], [7.144, 9.395, 13.335], [1.353, 5.232, 10.17], [0.112, 8.152, 19.822], [7.221, 9.395, 21.528], [9.827, 3.163, 16.925], [1.907, 1.326, 24.783], [1.94, 10.924, 21.066], [1.915, 7.085, 19.694], [3.656, 7.725, 25.214], [3.656, 10.532, 25.155], [7.155, 10.534, 25.163], [7.158, 2.475, 25.213], [3.657, 5.282, 25.16], [7.121, 1.453, 21.344], [5.428, 3.782, 19.799], [6.387, 7.257, 18.191], [8.896, 5.329, 23.207], [8.437, 5.479, 16.8], [8.905, 8.05, 23.399], [8.906, 1.328, 24.785], [5.405, 10.577, 23.201], [5.816, 9.769, 17.064], [1.947, 9.542, 19.595], [5.496, 10.724, 21.042], [8.995, 1.689, 19.576], [1.907, 6.576, 24.787], [2.167, 2.816, 15.905], [5.858, 1.613, 15.526], [8.895, 10.577, 23.201], [8.962, 6.965, 19.551], [7.154, 5.284, 25.168], [5.405, 5.328, 23.206], [5.408, 1.327, 24.786], [5.336, 9.096, 19.8], [5.417, 5.266, 21.147], [3.858, 1.407, 20.873], [3.656, 2.473, 25.213], [0.157, 3.913, 23.687], [0.099, 2.907, 19.971], [3.362, 4.584, 16.072], [1.904, 5.324, 23.204], [7.225, 4.158, 21.57], [3.658, 9.162, 23.684], [1.907, 2.798, 23.395], [5.407, 8.05, 23.401], [1.904, 10.573, 23.2], [1.878, 5.579, 21.075], [8.885, 5.581, 21.059], [0.154, 10.532, 25.152], [0.157, 7.725, 25.213], [1.726, 4.287, 19.587], [7.069, 3.045, 17.669], [0.157, 9.162, 23.683], [3.725, 4.104, 17.84], [7.156, 3.918, 23.69], [8.93, 10.801, 21.078], [7.158, 7.726, 25.215], [3.657, 3.913, 23.687], [0.168, 1.484, 21.44], [7.289, 2.858, 19.832], [0.158, 2.473, 25.212], [8.905, 6.579, 24.79], [5.409, 2.8, 23.401], [6.964, 6.614, 21.024], [7.297, 8.158, 19.772], [5.408, 6.578, 24.791], [8.907, 2.801, 23.399], [0.155, 5.283, 25.158], [4.492, 6.238, 16.162], [3.436, 3.059, 19.512], [3.55, 4.208, 21.499], [1.906, 8.047, 23.397], [8.905, 4.194, 19.611], [7.156, 9.167, 23.687], [8.306, 3.825, 16.524], [6.456, 0.908, 17.184], [3.285, 10.774, 15.126], [0.888, 7.383, 16.057], [3.462, 8.325, 19.814], [0.164, 9.444, 21.487], [0.136, 4.203, 21.57], [8.899, 9.452, 19.55], [6.218, 1.095, 19.054], [9.565, 8.717, 12.442], [0.396, 7.954, 17.649], [7.422, 3.545, 14.837], [8.949, 0.742, 12.522], [4.801, 8.67, 14.962], [1.622, 5.746, 16.068], [6.55, 7.702, 13.873], [10.036, 7.34, 15.065], [3.571, 9.42, 21.542], [8.083, 0.64, 16.901], [3.83, 1.47, 17.842], [2.606, 1.226, 16.565], [1.761, 1.809, 19.539], [10.512, 1.208, 13.485], [4.688, 3.813, 14.771], [6.923, 7.444, 15.551], [3.72, 8.206, 17.912], [1.256, 10.951, 17.186], [5.237, 7.768, 16.845], [4.01, 6.7, 20.792], [0.198, 0.063, 14.701], [0.135, 6.705, 21.332]]}, "run_times": ["melt and quench of 2 cells with the learned potential PET-MAD, 64 runs (175 atoms): 2,414 to 6,155 s each on 4 vCPUs (AMD EPYC, Intel Xeon).", "r²SCAN relaxation, 128 runs (175 atoms): 132 to 1,248 s each on 16 vCPUs (AMD EPYC, Intel Xeon).", "HSE06 single point, 4 runs (175 atoms): 655 to 1,782 s each on 16 vCPUs (AMD EPYC, Intel Xeon)."]}